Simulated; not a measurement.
{"formula": "Y2CoNiGa4", "space_group": "Amm2", "property": "orbital make-up of the electronic states", "method": {"name": "r²SCAN, with Löwdin's projections of the states", "program": "our DFT code", "known_error": "In our tests on 61 crystals, our DFT code and VASP agreed within 0.05 eV on a centre and 1 point on a share nine times in ten, but another choice of orbitals often changes a share by 10 to 60% of itself, and typically moves a centre by 0.1 eV, or by 0.3 for an early metal's d and 0.7 for a metal's p."}, "notes": ["Our DFT code projects the states on free atoms' orbitals, made orthogonal by Löwdin's method, and our own script averages over energy, so counts and shares are approximate.", "A shell's centre is the mean energy of the middle 80% of its filled states, over all its element's atoms, and its marks are the means around their 10% and 90% points. Its count includes its share of the bonds, so a formally empty shell has one too.", "Energies are from the Fermi level, and states are counted down to −12 eV, or −17 for Y 4d, Ga 4s and Ga 4p. A shell may have gaps between its marks, so its centre is a mean and needn't be a level. Weight in a distant band can pull a mark far out, and the centre too.", "Densities of states are of both spins, and are converged to about 5%, except beside narrow peaks and in dips. Those at the Fermi level are averaged over about 0.1 eV, so beside a steep edge they take in its tail.", "The rest of the states lies in shells that aren't named, such as most elements' outer s, or in no orbital, as between the atoms. Most metals' empty p shells aren't projected on, so their neighbours' counts and shares take in part of that weight.", "The d shell of Y is wide enough to take in part of the neighbours' states, so its weight in the filled states and at the Fermi level can be too high.", "The remaining notes are on the crystal's structure and ground state.", "r²SCAN puts the magnetic metals Cr, Fe and Co too low in energy beside many of their compounds, so one that has been made can seem unstable, most of all where that element is among its competing phases."], "caution": "The crystal's structure or ground state is in some doubt; see the notes after the results.", "values": {"filled_shells": {"Y 4d": {"electrons_per_atom": 2.1, "centre_eV": -2.37, "lower_mark_eV": -6.7, "upper_mark_eV": -0.3}, "Co 3d": {"electrons_per_atom": 7.9, "centre_eV": -1.47, "lower_mark_eV": -2.8, "upper_mark_eV": -0.5}, "Ni 3d": {"electrons_per_atom": 8.8, "centre_eV": -1.98, "lower_mark_eV": -3.1, "upper_mark_eV": -1.0}, "Ga 4s": {"electrons_per_atom": 1.1, "centre_eV": -6.61, "lower_mark_eV": -9.2, "upper_mark_eV": -2.6}, "Ga 4p": {"electrons_per_atom": 2.3, "centre_eV": -2.9, "lower_mark_eV": -7.1, "upper_mark_eV": -0.6}}, "states_at_the_fermi_level_per_eV_per_atom": 0.53, "mean_states_per_eV_per_atom_in_ranges_from_the_fermi_level": {"−1.5 to 0 eV": 0.92, "−0.3 to 0 eV": 0.65, "0 to 0.3 eV": 0.45, "0 to 1.5 eV": 0.39}, "shares_at_the_fermi_level_percent": {"Y 4d": 30, "Ga 4p": 28, "Co 3d": 26, "Ni 3d": 8, "Ga 4s": 2, "the rest": 5}, "states_at_the_fermi_level_per_eV_per_atom_of_its_element": {"Y 4d": 0.65, "Co 3d": 1.09, "Ni 3d": 0.35, "Ga 4s": 0.025, "Ga 4p": 0.3}}, "structure": {"cell": {"a": 6.664, "b": 4.031, "c": 10.233}, "sites": [["Y", "2a", 0, 0, 0], ["Y", "2b", 0.5, 0, 0.1339], ["Co", "2a", 0, 0, 0.2811], ["Ni", "2b", 0.5, 0, 0.8532], ["Ga", "4c", 0.1944, 0, 0.7183], ["Ga", "4c", 0.3054, 0, 0.4148]], "relaxed_in": "r²SCAN", "starting_structure": "a calculated one from the Open Quantum Materials Database"}, "ground_state": {"method": "r²SCAN", "program": "our DFT code", "energy_above_hull_meV_per_atom": 43, "magnetic_order": "antiferromagnetic"}, "notes_on_the_results": {"notes": ["Within 1.5 eV of the Fermi level the density of states, per eV and atom and averaged over about 0.1 eV, is highest (1.26) at the lower end of that range. Within 1.5 eV of the Fermi level it is lowest (0.26) at +0.70 eV.", "The remaining notes are on the crystal's structure and ground state.", "Only some starts reach its moments, and DFT often gives such a metal moments that the real one lacks, so this one's may not be real."]}, "run_times": {"this_property": ["Our DFT code, r²SCAN single point with density of states (16 atoms, 252 k-points, 1,300-point k-mesh for the density of states, spin-polarised): 4.0 min on 16 vCPUs (AMD EPYC)."]}}